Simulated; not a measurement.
{"formula": "BaPtPbH2", "space_group": "P6_3/mmc", "property": "magnetic ground state among collinear orders", "method": {"name": "r²SCAN", "program": "dft", "known_error": "On metals with no moment on V to Ni or in an f shell in our tests, it told rightly whether a magnet has a net moment or is an antiferromagnet in 4 of 7, gave moments to 7 of 18 that have no magnetic order, and made weak magnets' moments several times too large. Its competing phases and elements may have used any of our builds. Put on one zero, their energies agreed within 0.13 meV per atom in nine of ten, but about one magnetic run in fifty ended in another state."}, "notes": ["The moments are spins alone, and a site's is that within a sphere whose radius is about 0.4 of its atom's shortest bond.", "The values with spin–orbit coupling rest on a further run, with no atom moved and the spins started along c. All the others leave it out.", "The polarisation is averaged over about 0.1 eV.", "r²SCAN can give a metal moments that are too large, or that the real one lacks, and can choose the wrong order."], "caution": "Some of these results are doubtful; see the notes after them.", "structure": {"cell": {"a": 4.867, "c": 9.442}, "sites": [["Ba", "2a", 0, 0, 0], ["Pt", "2c", "1/3", "2/3", 0.25], ["Pb", "2d", "1/3", "2/3", 0.75], ["H", "4f", "1/3", "2/3", 0.0735]], "relaxed_in": "r²SCAN", "starting_structure": "a calculated one, made by putting other elements into a structure from the Materials Project or the Crystallography Open Database and relaxing it with the learned potential PET-OMat"}, "values": {"magnetic_order": "ferromagnetic", "kind_of_order_is_decided_in_this_method": false, "net_moment_μB_per_formula_unit": 0.64, "magnetisation_T": 0.077, "site_moments_μB": {"Ba": 0.04, "Pt": 0.05, "Pb": 0.12}, "spin_polarisation_at_fermi_level_percent": 18, "with_spin_orbit": {"net_spin_moment_μB_per_formula_unit": 0.49}, "without_it_on_the_same_k_points": {"net_spin_moment_μB_per_formula_unit": 0.71}, "list_of_orders": [{"order": "parallel spins", "energy_meV_per_magnetic_atom": 0}, {"order": "no moments", "energy_meV_per_magnetic_atom": 34}]}, "ground_state": {"method": "r²SCAN", "program": "dft", "energy_above_hull_meV_per_atom": 36}, "notes_on_the_results": {"notes": ["A rougher run with slight opposed spins ended close enough in energy to parallel spins that those may not be the lowest, so the kind of order isn't decided.", "By their coarse meshes of k-points, the list's energies can be several meV off.", "This is the lowest state found from six collinear starts. The list's distances and energies, per Pb, are from rougher runs with fewer k-points, on the structure relaxed from parallel spins. With the two compared states relaxed and with the full k-points, the best other state lies 30 meV per Pb higher. Most of the moment lies outside the spheres of the atoms that count as magnetic, so these energies aren't couplings between those atoms' spins. One rougher run, whose opposed spins are slight within the atomic spheres, ended 10.0 meV per Pb above parallel spins, and isn't counted among the other states. So parallel spins may lead by less or not at all.", "Spin–orbit coupling takes the ground state's density of states at the Fermi level from 0.25 to 0.30 per eV per atom."]}}